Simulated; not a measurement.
{"material": "amorphous SiO₂/largely crystalline HfO₂ with an oxide layer of 50% B and 50% La", "family": "dipole layers between amorphous silica and largely crystalline hafnia", "design": {"dopant": "B", "codopant": "La", "share": 50}, "added_cations_1e14_per_cm2": {"B": 3.63, "La": 3.63}, "method": "Learned potentials made this structure. NEP89 quenched the two films, and PET-MAD relaxed them, and then, with every mass set to 25 u, melted the middle of the stack at 5000 K, held it at 3200 K for 4.5 ps, cooled it to 1400 K in 9 ps and then to 100 K, and relaxed it. r²SCAN at 500 eV (PAW, Γ point, dipole correction) then relaxed it for up to 12 steps, towards 0.12 eV/Å. Atoms tagged 0 stayed where the potentials put them, and those tagged 2 moved as one body. The undoped stacks' and crystalline oxides' values were calculated beforehand in the DFT code, with the same PAW files. A threshold shift is the vacuum step of a blank, which is the same stack with a layer of HfO₂, less this stack's.", "check_against_measurements": "This method missed its check: for six elements, differences between mean shifts were 0.32 V off, where 0.25 was allowed and predicting no change gives 0.44. That supports a large change's direction, and not its size. The other quantities are unchecked.", "limits": "There is no silicon channel, gate metal or fixed charge, and the layer was put at the interface by hand. The potentials have no explicit long-range electrostatics. PET-MAD's energies favour large dipoles more than r²SCAN's do, so it probably exaggerates differences between layers. The slab's free faces can set its gap. The melt's height is fixed by an assumed volume for each oxide, which the added thickness mostly repeats.", "note": "This is one small glass. Its step scatters from glass to glass by 0.6 to 1.2 V, depending on the layer, so only the mean of many is a prediction. A state's shares are as the DFT code divides it among the atoms, and another division would give other shares.", "zero_of_the_shifts": "The blank only adds HfO₂ to HfO₂, which should shift nothing, yet its vacuum step lies 0.26 ± 0.05 V from that of the stack with no layer, for an unknown cause. So the zero of these shifts is unsure by about that much, and those from the blank were mostly more negative than the measured ones.", "threshold_shift_of_all_cells_V": {"mean": -0.439, "standard_error": 0.071, "cells": 127, "mean_from_the_stack_with_no_layer": -0.179}, "r2SCAN": {"vacuum_step_hafnia_less_silica_eV": -0.549, "slab_gap_eV": 4.332, "highest_filled_state_shares": {"O": 0.95, "Si": 0.0, "Hf": 0.05, "La": 0.0, "B": 0.0}, "lowest_empty_state_shares": {"O": 0.35, "Si": 0.05, "Hf": 0.11, "La": 0.48, "B": 0.01}, "threshold_shift_V": -0.219, "largest_force_left_eV_per_angstrom": 0.067, "dopants": {"B": {"effective_coordination_number": 2.94, "oxygen_bond_angstrom": 1.373, "share_of_its_oxygens_on_Si": 0.33, "share_of_its_oxygens_on_Hf": 0.5}, "La": {"effective_coordination_number": 5.45, "oxygen_bond_angstrom": 2.45, "share_of_its_oxygens_on_Si": 0.33, "share_of_its_oxygens_on_Hf": 0.71}}, "Si_O_Si_bridges": 43, "oxygens_on_one_Si": 10, "O_O_bonds": 0}, "structure_from_the_learned_potentials": {"cell_angstrom": [10.5, 10.5, 29.0], "elements": "O Si Si O O Si Si O O Si O O O O O O Si Si O O O O O Si O O O O O Si O O Si Si Si O O O O O Si O Si O O Si O Si O O O O O O Si Si Si O Si O Si O O O O O Si Si Si O O O O O Hf O O O O O Hf O Hf O Hf O O O O Hf O O O O O Hf O Hf Hf O Hf O O Hf Hf O O O O Hf O O Hf O O Hf Hf O Hf Hf O Hf Hf O O O Hf O O O O Hf O Hf O O Hf Hf O O O O O O O La O B B O B La O La O O O O B O La O O O", "tags": "10001001011011011111001100001111101001110010110010011001110010110010011122221221212122121122222112222121121211221221121211111121211221122211111111111111111111111111", "positions_angstrom": [[1.204, 3.588, 10.751], [0.858, 0.258, 6.595], [0.683, 7.931, 6.247], [0.767, 7.976, 7.877], [7.521, 4.322, 13.167], [5.648, 7.048, 6.502], [1.409, 3.101, 6.66], [4.331, 6.321, 12.484], [6.904, 7.275, 5.449], [4.448, 1.73, 11.723], [10.428, 9.457, 12.139], [8.52, 2.298, 8.123], [2.098, 0.331, 14.568], [5.652, 2.801, 12.076], [2.857, 6.079, 7.967], [3.689, 1.602, 13.21], [3.486, 7.355, 13.401], [7.296, 2.858, 12.453], [8.748, 7.741, 11.153], [1.801, 8.89, 10.279], [10.346, 3.455, 6.402], [1.143, 9.414, 5.713], [9.696, 5.356, 11.15], [9.231, 9.244, 11.004], [4.306, 6.373, 5.846], [8.108, 4.556, 6.901], [7.948, 8.412, 7.534], [8.141, 2.042, 5.649], [8.001, 10.258, 11.34], [7.625, 2.594, 9.487], [6.477, 4.325, 15.722], [1.794, 6.089, 10.438], [5.453, 6.831, 11.384], [8.178, 8.204, 5.913], [6.554, 0.024, 10.591], [1.36, 10.481, 8.118], [1.685, 6.778, 5.719], [3.368, 2.017, 10.515], [6.358, 9.307, 9.543], [2.091, 7.961, 12.779], [8.206, 0.493, 6.203], [6.148, 6.028, 7.65], [7.296, 5.125, 14.541], [6.993, 0.261, 7.298], [1.09, 5.244, 12.919], [1.55, 9.183, 11.86], [1.627, 2.932, 8.247], [8.802, 3.104, 6.726], [9.91, 9.525, 9.577], [5.395, 8.51, 7.231], [6.852, 3.969, 9.152], [8.163, 2.789, 11.04], [4.472, 6.778, 10.053], [9.749, 0.4, 6.717], [2.838, 5.842, 6.373], [2.404, 3.142, 9.735], [8.424, 6.242, 10.673], [6.846, 6.007, 11.137], [6.639, 9.308, 7.966], [1.596, 1.596, 6.027], [0.82, 5.083, 11.357], [2.412, 4.269, 6.087], [6.007, 8.238, 12.062], [6.631, 1.344, 9.664], [9.667, 7.594, 5.724], [8.064, 9.692, 5.208], [3.168, 5.896, 9.546], [0.899, 9.18, 8.968], [7.376, 5.182, 8.218], [8.404, 6.084, 9.065], [6.254, 6.381, 14.454], [3.521, 4.317, 9.635], [4.553, 6.462, 21.98], [4.223, 8.211, 23.791], [3.074, 9.962, 23.366], [7.032, 4.712, 23.745], [5.767, 2.477, 17.873], [9.476, 8.215, 23.789], [7.074, 9.965, 21.786], [7.823, 7.752, 16.9], [0.411, 1.212, 22.259], [0.731, 4.739, 20.107], [5.667, 4.711, 22.267], [5.692, 4.628, 20.162], [3.077, 2.962, 23.363], [1.78, 4.717, 23.741], [4.903, 0.231, 16.179], [7.08, 6.456, 21.784], [3.141, 6.696, 14.84], [7.224, 9.991, 19.745], [4.55, 2.962, 21.972], [4.549, 9.965, 21.981], [9.802, 6.466, 21.976], [1.778, 1.212, 23.732], [9.475, 4.717, 23.792], [1.75, 10.101, 19.604], [3.322, 2.185, 16.999], [8.33, 6.462, 23.369], [5.665, 1.214, 22.27], [9.473, 1.208, 23.787], [8.329, 2.963, 23.374], [1.361, 7.385, 17.328], [1.825, 2.966, 21.779], [1.543, 2.929, 19.618], [4.53, 0.906, 18.354], [7.081, 2.963, 21.787], [0.428, 1.143, 20.06], [9.801, 2.966, 21.983], [10.316, 8.526, 15.386], [9.561, 0.871, 17.988], [9.795, 9.962, 21.97], [7.034, 8.212, 23.737], [6.828, 2.985, 19.48], [1.825, 9.959, 21.778], [1.829, 6.462, 21.779], [4.95, 6.032, 15.98], [5.211, 6.478, 19.561], [4.22, 1.217, 23.791], [6.465, 9.238, 16.317], [3.077, 6.461, 23.367], [3.279, 9.71, 18.382], [1.377, 6.492, 19.203], [8.056, 5.67, 17.322], [6.096, 9.987, 18.161], [8.157, 1.379, 19.318], [2.309, 0.047, 12.205], [0.416, 4.716, 22.264], [9.725, 6.426, 18.096], [1.782, 8.214, 23.736], [8.091, 4.102, 18.489], [5.967, 8.237, 20.153], [8.328, 9.961, 23.368], [7.031, 1.216, 23.746], [9.84, 8.341, 17.32], [3.344, 6.635, 19.216], [4.222, 4.708, 23.786], [0.415, 8.216, 22.261], [5.663, 8.213, 22.267], [6.002, 5.984, 17.778], [5.745, 1.121, 20.132], [3.788, 4.365, 16.257], [0.275, 2.62, 18.002], [6.673, 9.304, 14.189], [0.868, 8.244, 20.036], [9.944, 1.822, 16.06], [0.662, 5.975, 15.015], [8.362, 10.358, 16.492], [5.762, 8.751, 13.346], [3.206, 3.545, 17.22], [2.636, 4.053, 18.34], [2.656, 0.639, 13.411], [9.287, 0.17, 14.439], [8.684, 5.506, 15.318], [5.109, 2.322, 15.394], [5.248, 0.305, 11.506], [7.676, 1.745, 13.542], [8.93, 9.452, 18.897], [0.652, 10.072, 17.783], [0.158, 2.878, 16.612], [2.953, 1.408, 19.617], [2.705, 9.175, 16.208], [4.409, 8.676, 13.731], [4.884, 7.97, 16.448], [0.616, 3.969, 16.025]]}, "structure_after_r2SCAN": {"cell_angstrom": [10.5, 10.5, 29.0], "elements": "O Si Si O O Si Si O O Si O O O O O O Si Si O O O O O Si O O O O O Si O O Si Si Si O O O O O Si O Si O O Si O Si O O O O O O Si Si Si O Si O Si O O O O O Si Si Si O O O O O Hf O O O O O Hf O Hf O Hf O O O O Hf O O O O O Hf O Hf Hf O Hf O O Hf Hf O O O O Hf O O Hf O O Hf Hf O Hf Hf O Hf Hf O O O Hf O O O O Hf O Hf O O Hf Hf O O O O O O O La O B B O B La O La O O O O B O La O O O", "tags": "10001001011011011111001100001111101001110010110010011001110010110010011122221221212122121122222112222121121211221221121211111121211221122211111111111111111111111111", "positions_angstrom": [[1.178, 3.555, 10.722], [0.858, 0.258, 6.595], [0.683, 7.931, 6.247], [0.767, 7.976, 7.877], [7.465, 4.288, 13.054], [5.648, 7.048, 6.502], [1.409, 3.101, 6.66], [4.282, 6.244, 12.376], [6.904, 7.275, 5.449], [4.393, 1.703, 11.653], [10.407, 9.432, 12.095], [8.52, 2.298, 8.123], [2.013, 0.271, 14.442], [5.557, 2.826, 11.935], [2.857, 6.079, 7.967], [3.625, 1.587, 13.13], [3.418, 7.255, 13.301], [7.177, 2.828, 12.386], [8.73, 7.726, 11.118], [1.791, 8.836, 10.252], [10.346, 3.455, 6.402], [1.143, 9.414, 5.713], [9.676, 5.328, 11.117], [9.216, 9.227, 10.964], [4.306, 6.373, 5.846], [8.108, 4.556, 6.901], [7.948, 8.412, 7.534], [8.141, 2.042, 5.649], [7.988, 10.237, 11.33], [7.604, 2.579, 9.474], [6.404, 4.252, 15.588], [1.758, 6.06, 10.386], [5.424, 6.783, 11.311], [8.178, 8.204, 5.913], [6.538, 0.012, 10.578], [1.36, 10.481, 8.118], [1.685, 6.778, 5.719], [3.331, 1.963, 10.434], [6.364, 9.291, 9.536], [2.036, 7.92, 12.724], [8.206, 0.493, 6.203], [6.148, 6.028, 7.65], [7.223, 5.077, 14.43], [6.993, 0.261, 7.298], [1.108, 5.218, 12.852], [1.523, 9.155, 11.822], [1.627, 2.932, 8.247], [8.802, 3.104, 6.726], [9.898, 9.532, 9.546], [5.395, 8.51, 7.231], [6.852, 3.969, 9.152], [8.128, 2.738, 11.028], [4.455, 6.773, 9.98], [9.749, 0.4, 6.717], [2.838, 5.842, 6.373], [2.388, 3.126, 9.721], [8.414, 6.223, 10.646], [6.83, 5.983, 11.074], [6.639, 9.308, 7.966], [1.596, 1.596, 6.027], [0.8, 5.052, 11.312], [2.412, 4.269, 6.087], [5.949, 8.2, 11.962], [6.612, 1.324, 9.636], [9.667, 7.594, 5.724], [8.064, 9.692, 5.208], [3.149, 5.873, 9.535], [0.899, 9.18, 8.968], [7.376, 5.182, 8.218], [8.417, 6.086, 9.036], [6.176, 6.323, 14.344], [3.508, 4.298, 9.643], [4.318, 6.29, 21.752], [3.988, 8.04, 23.563], [2.839, 9.79, 23.137], [6.797, 4.54, 23.516], [5.647, 2.287, 17.651], [9.241, 8.043, 23.56], [6.84, 9.793, 21.557], [7.669, 7.608, 16.789], [0.176, 1.04, 22.03], [0.523, 4.565, 19.888], [5.432, 4.539, 22.038], [5.459, 4.44, 19.942], [2.842, 2.79, 23.134], [1.545, 4.545, 23.513], [4.742, 0.065, 15.994], [6.845, 6.284, 21.555], [3.055, 6.58, 14.716], [7.038, 9.834, 19.544], [4.316, 2.79, 21.744], [4.314, 9.793, 21.752], [9.567, 6.294, 21.747], [1.543, 1.04, 23.503], [9.24, 4.545, 23.563], [1.552, 9.94, 19.391], [3.2, 2.034, 16.814], [8.095, 6.29, 23.14], [5.43, 1.042, 22.041], [9.238, 1.036, 23.558], [8.094, 2.791, 23.145], [1.191, 7.21, 17.102], [1.59, 2.794, 21.55], [1.356, 2.77, 19.395], [4.336, 0.75, 18.16], [6.846, 2.791, 21.558], [0.218, 0.98, 19.826], [9.566, 2.794, 21.754], [10.1, 8.418, 15.23], [9.382, 0.738, 17.823], [9.56, 9.79, 21.742], [6.799, 8.04, 23.508], [6.642, 2.827, 19.29], [1.59, 9.787, 21.55], [1.594, 6.29, 21.55], [4.829, 5.888, 15.845], [4.999, 6.314, 19.385], [3.985, 1.045, 23.562], [6.301, 9.072, 16.186], [2.842, 6.289, 23.138], [3.105, 9.549, 18.201], [1.174, 6.312, 19.011], [7.904, 5.528, 17.202], [5.898, 9.825, 17.986], [7.957, 1.219, 19.137], [2.302, 0.019, 12.097], [0.181, 4.544, 22.036], [9.588, 6.266, 17.953], [1.547, 8.042, 23.507], [7.93, 3.952, 18.349], [5.759, 8.076, 19.936], [8.094, 9.79, 23.139], [6.796, 1.044, 23.518], [9.681, 8.199, 17.171], [3.145, 6.472, 18.989], [3.987, 4.536, 23.557], [0.18, 8.044, 22.032], [5.428, 8.041, 22.038], [5.856, 5.839, 17.633], [5.532, 0.964, 19.917], [3.686, 4.213, 16.082], [0.11, 2.465, 17.781], [6.608, 9.243, 14.068], [0.652, 8.08, 19.794], [9.752, 1.668, 15.859], [0.573, 5.835, 14.965], [8.146, 10.241, 16.351], [5.688, 8.685, 13.245], [3.061, 3.39, 17.017], [2.451, 3.896, 18.121], [2.597, 0.614, 13.317], [9.064, -0.005, 14.304], [8.608, 5.42, 15.215], [5.098, 2.177, 15.275], [5.219, 0.286, 11.471], [7.393, 1.696, 13.494], [8.765, 9.322, 18.719], [0.479, 9.928, 17.575], [0.015, 2.698, 16.388], [2.748, 1.244, 19.411], [2.575, 9.041, 16.028], [4.346, 8.574, 13.636], [4.732, 7.814, 16.329], [0.538, 3.751, 15.788]]}, "run_times": ["melt and quench of 2 cells with the learned potential PET-MAD, 64 runs (164 atoms): 2,577 to 6,967 s each on 4 vCPUs (AMD EPYC, Intel Xeon).", "r²SCAN relaxation, 128 runs (164 atoms): 108 to 1,309 s each on 16 vCPUs (AMD EPYC, Intel Xeon).", "HSE06 single point, 4 runs (164 atoms): 462 to 639 s each on 16 vCPUs (AMD EPYC)."]}